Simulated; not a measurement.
{"series": "Ions by the loss of NHMe2 from Al(NHMe2)X3, in the gas", "what_changes": "the ligand X", "about": "These values are gathered from the members' own records, and the series may have further members that aren't given here. A pair of members is compared in the methods that have both. The methods disagree on it if two put it in opposite orders, each by more than any stated margin, and it's otherwise too close to tell if one is within that margin. Signs are counted likewise. A percentage is null where the mean size is within the margin. Agreement between methods doesn't show that they're right.", "quantities": [{"quantity": "the threshold at 0 K of dissociative ionisation, in eV", "methods_and_checks": ["A threshold is the least energy that an electron has to bring for the parts at rest, with no barrier or resonance calculated, and a negative one means that the step gives out energy. Single points in PySCF, in a triple-zeta basis with diffuse functions (quadruple zeta for CCSD(T)), on ωB97X-D3(BJ) structures, with a shared spin–orbit shift and, unless the value is vertical, zero-point energy. A member may never have been made. Each ion has the lowest form that any start reached. Other isomers weren't searched for, and may lie lower. The check that follows covers only the members that are marked as within it. On 16 measured thresholds of dissociative ionisation (of halomethanes, three hydrides and three carbonyls), ωB97M-V is off by a mean of 0.25 eV (2.1%), which passes the limit of 3% that was set beforehand, as do its trends."], "members": [{"member": "e⁻ + AlH3(NHMe2) → AlH3⁺ + HNMe2 + 2 e⁻ (X = H)", "ωB97M-V": 11.71, "PBE0-D3(BJ)": 11.59, "r²SCAN-D4": 11.57, "B2GP-PLYP-D3(BJ)": 11.67, "CCSD(T)": 11.84}, {"member": "e⁻ + AlMe3(NHMe2) → AlMe3⁺ + HNMe2 + 2 e⁻ (X = Me)", "ωB97M-V": 10.06, "PBE0-D3(BJ)": 9.91, "r²SCAN-D4": 9.85, "B2GP-PLYP-D3(BJ)": 10.03, "CCSD(T)": 10.21}, {"member": "e⁻ + AlF3(NHMe2) → AlF3⁺ + HNMe2 + 2 e⁻ (X = F)", "note": "ωB97M-V is 0.44 eV from CCSD(T) for this value, so the main value is unsure.", "ωB97M-V": 16.08, "PBE0-D3(BJ)": 15.89, "r²SCAN-D4": 15.72, "B2GP-PLYP-D3(BJ)": 16.34, "CCSD(T)": 16.51}, {"member": "e⁻ + AlCl3(NHMe2) → AlCl3⁺ + HNMe2 + 2 e⁻ (X = Cl)", "ωB97M-V": 13.24, "PBE0-D3(BJ)": 13.06, "r²SCAN-D4": 12.98, "B2GP-PLYP-D3(BJ)": 13.28, "CCSD(T)": 13.43}, {"member": "e⁻ + AlBr3(NHMe2) → AlBr3⁺ + HNMe2 + 2 e⁻ (X = Br)", "ωB97M-V": 12.26, "PBE0-D3(BJ)": 12.09, "r²SCAN-D4": 12.03, "B2GP-PLYP-D3(BJ)": 12.27, "CCSD(T)": 12.41}], "agreement": {"margin": 0.05, "all methods": {"on_each_member's_sign": {"agree": 5, "disagree": 0}, "on_each_pair's_order": {"agree": 10, "disagree": 0}}, "PBE0-D3(BJ) against ωB97M-V": {"on_each_member's_sign": {"agree": 5, "disagree": 0}, "on_each_pair's_order": {"agree": 10, "disagree": 0}, "mean_difference": -0.162, "mean_absolute_difference_as_percent_of_the_mean_size": 1.3, "mean_absolute_difference_in_changes_between_members_as_percent_of_their_mean_size": 1.3}, "r²SCAN-D4 against ωB97M-V": {"on_each_member's_sign": {"agree": 5, "disagree": 0}, "on_each_pair's_order": {"agree": 10, "disagree": 0}, "mean_difference": -0.24, "mean_absolute_difference_as_percent_of_the_mean_size": 1.9, "mean_absolute_difference_in_changes_between_members_as_percent_of_their_mean_size": 3.6}, "B2GP-PLYP-D3(BJ) against ωB97M-V": {"on_each_member's_sign": {"agree": 5, "disagree": 0}, "on_each_pair's_order": {"agree": 10, "disagree": 0}, "mean_difference": 0.048, "mean_absolute_difference_as_percent_of_the_mean_size": 0.6, "mean_absolute_difference_in_changes_between_members_as_percent_of_their_mean_size": 4.9}, "CCSD(T) against ωB97M-V": {"on_each_member's_sign": {"agree": 5, "disagree": 0}, "on_each_pair's_order": {"agree": 10, "disagree": 0}, "mean_difference": 0.21, "mean_absolute_difference_as_percent_of_the_mean_size": 1.7, "mean_absolute_difference_in_changes_between_members_as_percent_of_their_mean_size": 4.7}}}, {"quantity": "the threshold at 0 K of dissociative attachment, with the electron on what remains, in eV", "methods_and_checks": ["A threshold is the least energy that an electron has to bring for the parts at rest, with no barrier or resonance calculated, and a negative one means that the step gives out energy. Single points in PySCF, in a triple-zeta basis with diffuse functions (quadruple zeta for CCSD(T)), on ωB97X-D3(BJ) structures, with a shared spin–orbit shift and, unless the value is vertical, zero-point energy. A member may never have been made. Each ion has the lowest form that any start reached. Other isomers weren't searched for, and may lie lower. Thresholds of attachment aren't checked against measurements."], "members": [{"member": "e⁻ + AlH3(NHMe2) → AlH3⁻ + HNMe2 (X = H)", "ωB97M-V": 1.09, "PBE0-D3(BJ)": 0.88, "r²SCAN-D4": 0.84, "B2GP-PLYP-D3(BJ)": 1.08, "CCSD(T)": 1.02}, {"member": "e⁻ + AlMe3(NHMe2) → AlMe3⁻ + HNMe2 (X = Me)", "ωB97M-V": 1.36, "PBE0-D3(BJ)": 1.16, "r²SCAN-D4": 1.13, "B2GP-PLYP-D3(BJ)": 1.3, "CCSD(T)": 1.26}, {"member": "e⁻ + AlF3(NHMe2) → AlF3⁻ + HNMe2 (X = F)", "ωB97M-V": 1.08, "PBE0-D3(BJ)": 0.86, "r²SCAN-D4": 0.89, "B2GP-PLYP-D3(BJ)": 1.03, "CCSD(T)": 1.02}, {"member": "e⁻ + AlCl3(NHMe2) → AlCl3⁻ + HNMe2 (X = Cl)", "ωB97M-V": 0.62, "PBE0-D3(BJ)": 0.41, "r²SCAN-D4": 0.38, "B2GP-PLYP-D3(BJ)": 0.58, "CCSD(T)": 0.56}, {"member": "e⁻ + AlBr3(NHMe2) → AlBr3⁻ + HNMe2 (X = Br)", "ωB97M-V": 0.39, "PBE0-D3(BJ)": 0.2, "r²SCAN-D4": 0.14, "B2GP-PLYP-D3(BJ)": 0.36, "CCSD(T)": 0.34}], "agreement": {"margin": 0.05, "all methods": {"on_each_member's_sign": {"agree": 5, "disagree": 0}, "on_each_pair's_order": {"agree": 9, "disagree": 0, "too_close_to_tell": 1}}, "PBE0-D3(BJ) against ωB97M-V": {"on_each_member's_sign": {"agree": 5, "disagree": 0}, "on_each_pair's_order": {"agree": 9, "disagree": 0, "too_close_to_tell": 1}, "mean_difference": -0.206, "mean_absolute_difference_as_percent_of_the_mean_size": 22.7, "mean_absolute_difference_in_changes_between_members_as_percent_of_their_mean_size": 2.9}, "r²SCAN-D4 against ωB97M-V": {"on_each_member's_sign": {"agree": 5, "disagree": 0}, "on_each_pair's_order": {"agree": 9, "disagree": 0, "too_close_to_tell": 1}, "mean_difference": -0.232, "mean_absolute_difference_as_percent_of_the_mean_size": 25.6, "mean_absolute_difference_in_changes_between_members_as_percent_of_their_mean_size": 5.8}, "B2GP-PLYP-D3(BJ) against ωB97M-V": {"on_each_member's_sign": {"agree": 5, "disagree": 0}, "on_each_pair's_order": {"agree": 9, "disagree": 0, "too_close_to_tell": 1}, "mean_difference": -0.038, "mean_absolute_difference_as_percent_of_the_mean_size": 4.2, "mean_absolute_difference_in_changes_between_members_as_percent_of_their_mean_size": 5.0}, "CCSD(T) against ωB97M-V": {"on_each_member's_sign": {"agree": 5, "disagree": 0}, "on_each_pair's_order": {"agree": 9, "disagree": 0, "too_close_to_tell": 1}, "mean_difference": -0.068, "mean_absolute_difference_as_percent_of_the_mean_size": 7.5, "mean_absolute_difference_in_changes_between_members_as_percent_of_their_mean_size": 4.6}}}]}